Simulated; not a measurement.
{"material": "amorphous Si₄₁B₃₄Na₂₅ oxide", "nominal_atomic_percent": {"B": 13.85, "Na": 10.18, "O": 59.27, "Si": 16.7}, "how_its_cells_were_made": "The learned potential PET-MAD-S 1.6 cooled 6 melts of about 100 atoms (starting temperature 3800 to 4400 K) at 100 to 120 K/ps, with its pressure corrected to DFT's, to 45% of their starting temperature, and then to 300 K in a few ps. VASP, in r²SCAN+rVV10 without spin, then relaxed each glass's atoms and volume at 0 K. Springs kept the hot anions from pairing. So fast a quench leaves more disorder than a real glass has, and the composition may really crystallise or unmix.", "cell": "Number 2 of 6. One cell's values scatter about the glass's.", "atoms_in_the_cell": {"B": 14, "Na": 10, "O": 60, "Si": 17}, "structure": {"method": "A learned potential's quench, last relaxed in r²SCAN+rVV10 by our DFT code.", "cubic_cell_side_angstrom": 11.054, "positions_angstrom": {"B": [[5.55, 1.02, 10.5], [4.19, 8.23, 7.13], [5.83, 9.5, 2.46], [6.69, 1.64, 1.56], [0.08, 10.74, 6.38], [0.49, 8.11, 10.5], [1.34, 3.86, 1.27], [10.7, 3.89, 7.73], [0.34, 3.96, 10.1], [4.32, 8.12, 0.74], [5.62, 10.23, 6.3], [1.99, 1.26, 6.7], [10.41, 0.37, 2.77], [9.94, 4.26, 0.98]], "Na": [[2.42, 6.09, 7.74], [9.84, 8.15, 4.75], [8.02, 3.89, 9.87], [7.16, 0.29, 4.14], [2.4, 6.46, 11.05], [3.36, 2.83, 9.05], [5.28, 6.44, 8.76], [3.75, 9.92, 9.6], [1.44, 8.81, 7.74], [4.26, 3.42, 1.91]], "O": [[5.7, 0.54, 6.1], [3.56, 0.84, 4.55], [5.48, 7.47, 6.81], [9.41, 3.38, 7.82], [9.36, 0.34, 10.54], [4.3, 4.58, 7.66], [3.68, 7.99, 8.37], [5.3, 8.93, 1.38], [5.73, 1.86, 0.61], [5.92, 5.11, 5.45], [3.14, 7.82, 6.06], [10.55, 2.92, 4.55], [6.68, 0.23, 10.16], [6.75, 3.49, 7.35], [8.06, 9.31, 0.36], [10.14, 4.01, 10.57], [1.54, 2.37, 6.03], [7.58, 0.62, 1.48], [4.43, 1.05, 9.85], [7.51, 7.12, 4.98], [2.06, 5.03, 1.87], [3.2, 8.58, 0.32], [11.05, 3.71, 1.7], [2.84, 6.73, 3.65], [8.48, 4.9, 5.98], [0.56, 3.82, 8.73], [4.52, 9.7, 6.85], [0.13, 4.47, 6.58], [10.92, 9.48, 6.14], [4.74, 6.76, 0.54], [3.31, 1.32, 7.11], [6.74, 2.5, 2.65], [8.62, 3.62, 1.28], [2.94, 9.37, 3.86], [0.89, 7.39, 9.49], [10.18, 10.56, 1.75], [4.8, 2.9, 5.61], [6.66, 9.51, 5.72], [9.38, 7.99, 2.37], [1.61, 4.56, 4.45], [0.45, 7.63, 0.79], [0.59, 0.94, 2.93], [7.79, 4.85, 3.52], [6.68, 5.59, 10.17], [7.24, 7.0, 1.36], [7.14, 9.25, 2.82], [2.94, 0.27, 2.05], [1.31, 0.12, 6.97], [9.76, 5.68, 1.18], [6.11, 4.72, 1.54], [5.22, 10.54, 3.15], [8.28, 2.24, 5.59], [0.91, 0.73, 0.31], [1.48, 4.05, 10.84], [5.08, 7.92, 4.26], [10.27, 0.76, 6.17], [0.08, 9.46, 10.4], [2.17, 2.69, 1.63], [0.26, 6.53, 3.21], [9.42, 0.66, 3.7]], "Si": [[7.39, 3.98, 2.24], [7.96, 8.37, 1.69], [5.35, 4.08, 6.61], [10.7, 10.75, 0.18], [7.92, 10.9, 0.06], [9.69, 1.64, 4.99], [1.65, 1.18, 1.69], [0.73, 3.58, 5.35], [3.46, 7.95, 4.49], [4.34, 1.4, 5.86], [3.61, 10.75, 3.39], [1.67, 5.69, 3.28], [7.4, 5.49, 4.94], [10.5, 6.91, 1.82], [6.19, 7.96, 5.46], [8.22, 3.46, 6.68], [6.22, 6.04, 0.54]]}}, "density": {"method": "The volume that VASP's r²SCAN+rVV10 gave after the learned potential's quench.", "known_error": "It was 4% from the measured density (root mean square) in 45 oxide glasses and dense films.", "g_per_cm3": 2.24}, "thermal_conductivity": {"method": "Calculated by the harmonic theory of Allen and Feldman, in r²SCAN+rVV10 without spin, by our plane-wave PAW DFT code. That relaxed the cell's atoms again at its volume, to 0.003 eV/Å, and found its force constants by perturbation theory, at 500 eV and Γ. They were interpolated to 4×4×4 wavevectors, with the long-ranged forces of the Born charges. A mode's diffusivity sums its couplings to the others by the heat flux, and we gave that sum's delta function a Gaussian's standard deviation of 1.5 meV, which is four spacings of the lower half of the modes. The modes have Bose–Einstein statistics, and the structure is frozen at every temperature. Anharmonicity, the long free paths of sound waves, any electrons' heat and a film's interfaces are left out.", "known_error": "It usually reads low, and it failed its check on films. For about 55 bulk oxide glasses at room temperature, it gave a median 0.8 of the measured value, and 0.65 to 1.1 for eight in ten. About a quarter of those were measured as diffusivities, which we multiplied by our own heat capacities. For 19 oxide and nitride films the median was 0.8 too, but that range was 0.5 to 1.6, and it predicted the changes between one laboratory's films no better than assuming none. In–Zn and In–Ga–Zn oxides read 0.45 to 0.75, and no oxide of Hf or Zr could be checked. Other temperatures are nearly unchecked, and the cold values can be much lower still, as Si₃N₄'s was at 100 K.", "at_300_k_w_per_m_k": 0.639, "along_x_y_and_z_at_300_k_w_per_m_k": [0.643, 0.763, 0.512], "by_temperature_w_per_m_k": {"100 K": 0.346, "150 K": 0.46, "200 K": 0.538, "250 K": 0.595, "300 K": 0.639, "400 K": 0.703, "500 K": 0.745, "600 K": 0.773}}, "dielectric_response": {"method": "Perturbation theory in r²SCAN+rVV10 by our DFT code, on a shifted 2×2×2 mesh, with the ions' part from the harmonic modes at Γ. One soft mode can dominate that part in a cell.", "known_error": "These weren't themselves checked against measurements. In 356 oxide cells both constants were a median 2% above those of a method in VASP, whose static constant erred by about 25% against measured oxides. That one was 1.6 to 1.8 times too high for five of nine films with much La or Zr, and only 0.4 to 0.6 of the four highest measured constants, those of Nb₂O₅, SrTa₂O₆, LaLuO₃ and a bismuth borate.", "electronic_dielectric_constant": 2.19, "static_dielectric_constant": 5.23, "mean_born_charges_e": {"B": 2.11, "Na": 1.09, "O": -1.55, "Si": 3.08}}, "run_times": ["r²SCAN+rVV10 relaxation, perturbation theory with a field and Allen–Feldman sums in our DFT code (101 atoms): 403 s on 16 vCPUs (AMD EPYC)."]}